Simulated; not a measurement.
{"what": "Decomposition of CH2CHCHCCCH2 in the gas", "formula": "C6H6", "about": "The first step by which one uncharged molecule falls into two, in the gas, which competes with atomic layer deposition. Routes of several steps, chains of radicals, reactions between molecules and those on surfaces weren't searched, and any of them can be far faster. The molecule is a precursor, a co-reactant or a possible by-product of a cycle that deposits a conductor, and may never have been made. Formulas show which atoms are joined, and no multiple bonds.", "method": {"program": "The DFT code, in Gaussian basis sets, with all electrons and scalar relativity (X2C), but for the values that are marked as in plane waves.", "search": "The learned potential OrbMol-v2 searched each species' shapes, conformers and spins. It also ranked the breaking of every bond outside a ring, and the usual eliminations, in which an atom or group moves through a ring of up to six to another that then leaves. It sought the saddles of up to six with low products. DFT followed the loss of each ligand from a metal, and what the potential found likeliest of the rest. Retro-ene steps, those that break two bonds of a ring, and most within one alkyl group weren't searched.", "structures": "The lowest few forms of each low spin, and the saddles, were relaxed in PBE0-D3(BJ), which also gave the harmonic vibrations. That used x2c-TZVPPall on C and H, and the energies' basis on other atoms.", "energies": "Single points on those structures, each with a search for lower electronic states, in x2c-TZVPPall (quadruple zeta from K on) with added diffuse functions, and with no counterpoise correction. Open shells are unrestricted, and so is a singlet where that lowers it. Each species has the spin that is lowest in ωB97M-V, which is the main method, and a saddle has the molecule's. ωB97M(2) is a double hybrid, which can fail badly for a partly filled d shell.", "CCSD(T)": "On restricted Hartree–Fock orbitals, in x2c-TZVPPall, plus MP2's change on going to x2c-QZVPPall with added diffuse functions. Hf to Hg instead have cc-pwCVTZ-PP and cc-pwCVQZ-PP, with core potentials. The valence is correlated, with any shells just under it. It isn't extrapolated to a complete basis.", "plane_waves": "Four functionals that are used on metals' surfaces are shown for comparison, and enter no rate. They are PAW single points on the same structures and spins, with 10 Å or more between periodic images, and cutoffs centred on 510 or 570 eV. RPBE has no dispersion, and optB88-vdW is close kin to rev-vdW-DF2, so their agreement shows little.", "thermal_terms": "An ideal gas of rigid rotors with unscaled harmonic vibrations, in one conformer. The entropy of modes under about 100 cm⁻¹ is damped by Grimme's formula. All the methods share these terms, and the spin–orbit shift.", "charges_and_bond_orders": "Intrinsic charges come from the DFT code's own form of intrinsic atomic orbitals, and bond orders are Wiberg–Mayer indices in similar orbitals.", "rates": "A channel with a saddle has transition-state theory's rate, with no tunnelling. One without is a rough ceiling, as no path was calculated: the equilibrium constant, times the rate at which its products would rejoin at every collision of hard spheres 5 Å across. That ceiling and kT/h cap every channel. A barrier to rejoining, a change of spin or the need to line up can make the real rate lower by powers of ten. Each is then slowed to 100 Pa of N2 by Lindemann and Hinshelwood's formula, with strong collisions and harmonic states. They're forward rates alone, and an error of 10 kJ/mol changes one 8-fold at 300 °C. The shared entropies' error can be tenfold too, and isn't in the spread."}, "check_against_measurements": "On 36 measured main-group bond enthalpies (nearly all to H, halogens or alkyls, and none of them to Ga or In), ωB97M-V is off by a mean of 10 kJ/mol (3.1%), and passes the marks that were set beforehand. A check on 9 measured activation energies (of β-hydride elimination from alkyls of B, Al and Ga, and of the decay of SiH4, Si2H6 and GeH4) missed its marks, as only 5 gave a saddle in PBE0. With ωB97M-V added for such saddles, 9 of the same cases give one, and ωB97M-V is off by a mean of 10 kJ/mol (6.3%), and most on Si2H6, whose saddle lies under its products. Its changes between like molecules are 83% off, and too few are clear for a verdict. Against 5 measured rates of silanes' and aluminium alkyls' eliminations at high pressure, the rates were off by a mean factor of 18.1 in ωB97M-V, 19.8 in PBE0-D3(BJ) and 86.0 in r²SCAN-D4. As free-energy barriers, in ωB97M-V, 8 differences between them of over 0.2 eV (0.68 on average) were 29% off, and 100% had the right sign. So ωB97M-V missed our pass mark (tenfold, with differences under 50% off and 85% right in sign). No transition metal's rate was checked, nor the slowing at low pressure.", "searched": {"starts_of_the_molecule": 40, "channels_ranked_by_the_learned_potential": 12, "saddles_sought": 3, "saddles_that_it_found": 2}, "doubts": ["A molecule with a ring or a multiple bond often falls apart fastest by a shift of hydrogen, a retro-ene step or its ring's opening, which the total lacks.", "Some of these results are doubtful; see the notes after them."], "channels": [{"reaction": "CH2CHCHCCCH2 → CH2CHCCCCH2 + H", "how": "a covalent bond breaks", "products_less_the_molecule": {"enthalpy_at_298_K_kJ_per_mol": {"ωB97M-V": 369.2, "PBE0-D3(BJ)": 353.2, "r²SCAN-D4": 343.9, "ωB97M(2)": 372.7, "CCSD(T)": 374.3}, "agreement": "They agree on its sign, and span 30 kJ/mol, or 8% of ωB97M-V's.", "the_same_in_plane_waves": {"rev-vdW-DF2": 360.0, "r²SCAN+rVV10": 344.2, "optB88-vdW": 356.8, "RPBE": 337.4}, "PBE0-D3(BJ)_entropy_at_298_K_and_1_bar_J_per_mol_K": 125}, "ceiling_on_the_forward_rate_at_300_°C": {"log10_per_s_in_100_Pa_of_N2": {"ωB97M-V": -16.4, "PBE0-D3(BJ)": -14.9, "r²SCAN-D4": -14.1, "ωB97M(2)": -16.7, "CCSD(T)": -16.8}, "in_ωB97M-V": {"at_high_pressure": {"log10_per_s": -16.4, "Arrhenius_energy_kJ_per_mol": 372, "log10_of_the_prefactor_per_s": 17.5}, "log10_of_the_share_of_10_Pa_of_this_reactant_that_this_step_alone_would_split_at_equilibrium": -11.5}}}, {"reaction": "CH2CHCHCCCH2 → CH2CCHCCCH2 + H", "how": "a covalent bond breaks", "products_less_the_molecule": {"enthalpy_at_298_K_kJ_per_mol": {"ωB97M-V": 373.6, "PBE0-D3(BJ)": 366.9, "r²SCAN-D4": 363.6, "ωB97M(2)": 379.9, "CCSD(T)": 385.8}, "agreement": "They agree on its sign, and span 22 kJ/mol, or 6% of ωB97M-V's.", "the_same_in_plane_waves": {"rev-vdW-DF2": 379.7, "r²SCAN+rVV10": 363.8, "optB88-vdW": 376.8, "RPBE": 356.8}, "PBE0-D3(BJ)_entropy_at_298_K_and_1_bar_J_per_mol_K": 125}, "ceiling_on_the_forward_rate_at_300_°C": {"log10_per_s_in_100_Pa_of_N2": {"ωB97M-V": -16.7, "PBE0-D3(BJ)": -16.1, "r²SCAN-D4": -15.8, "ωB97M(2)": -17.3, "CCSD(T)": -17.9}, "in_ωB97M-V": {"at_high_pressure": {"log10_per_s": -16.7, "Arrhenius_energy_kJ_per_mol": 377, "log10_of_the_prefactor_per_s": 17.6}, "log10_of_the_share_of_10_Pa_of_this_reactant_that_this_step_alone_would_split_at_equilibrium": -11.6}}}, {"reaction": "CH2CHCHCCCH2 → CH2CHCCCCH + H2", "how": "H moves from C to H through a ring of 6 atoms, and the bond between that H and C breaks", "products_less_the_molecule": {"enthalpy_at_298_K_kJ_per_mol": {"ωB97M-V": 148.6, "PBE0-D3(BJ)": 170.7, "r²SCAN-D4": 161.8, "ωB97M(2)": 135.1, "CCSD(T)": 137.6}, "agreement": "They agree on its sign, and span 36 kJ/mol, or 24% of ωB97M-V's.", "the_same_in_plane_waves": {"rev-vdW-DF2": 150.0, "r²SCAN+rVV10": 162.4, "optB88-vdW": 145.7, "RPBE": 142.7}, "PBE0-D3(BJ)_entropy_at_298_K_and_1_bar_J_per_mol_K": 124}, "saddle": {"notes": "It's the lowest of 32 tries with the learned potential, refined in PBE0-D3(BJ). It was followed downhill to both sides in PBE0-D3(BJ).", "over_the_molecule": {"enthalpy_at_298_K_kJ_per_mol": {"ωB97M-V": 350.6, "PBE0-D3(BJ)": 344.8, "r²SCAN-D4": 328.0, "ωB97M(2)": 341.6, "CCSD(T)": 336.6}, "agreement": "They agree on its sign, and span 23 kJ/mol, or 6% of ωB97M-V's.", "the_same_in_plane_waves": {"rev-vdW-DF2": 311.6, "r²SCAN+rVV10": 327.6, "optB88-vdW": 315.0, "RPBE": 322.8}, "PBE0-D3(BJ)_entropy_at_298_K_and_1_bar_J_per_mol_K": -4}, "in_PBE0-D3(BJ)": {"imaginary_wavenumber_cm⁻¹": 1213, "breaking": [{"bond": "C–H", "length_Å": 1.563, "PBE0_order": 0.34}, {"bond": "C–H", "length_Å": 1.575, "PBE0_order": 0.34}], "forming": [{"bond": "H–H", "length_Å": 0.954, "PBE0_order": 0.55}], "atoms_Å": "C 0.000 0.000 0.000; H -1.005 -0.950 0.729; H -0.213 1.045 0.091; C 0.696 -0.951 -0.423; C 0.653 -2.268 -0.327; C -0.146 -3.052 0.254; H -1.060 -1.899 0.815; C -0.591 -4.348 0.622; H 0.015 -5.171 0.253; C -1.671 -4.591 1.365; H -1.960 -5.603 1.613; H -2.285 -3.781 1.740"}}, "forward_rate_at_300_°C": {"log10_per_s_in_100_Pa_of_N2": {"ωB97M-V": -19.0, "PBE0-D3(BJ)": -18.5, "r²SCAN-D4": -16.9, "ωB97M(2)": -18.2, "CCSD(T)": -17.7}, "in_ωB97M-V": {"at_high_pressure": {"log10_per_s": -19.0, "Arrhenius_energy_kJ_per_mol": 357, "log10_of_the_prefactor_per_s": 13.5}, "log10_of_the_share_of_10_Pa_of_this_reactant_that_this_step_alone_would_split_at_equilibrium": -1.4}}}, {"reaction": "CH2CHCHCCCH2 → CH2CCCHCCH + H2", "how": "an elimination", "products_less_the_molecule": {"enthalpy_at_298_K_kJ_per_mol": {"ωB97M-V": 191.2, "PBE0-D3(BJ)": 208.9, "r²SCAN-D4": 197.7, "ωB97M(2)": 187.7, "CCSD(T)": 185.9}, "agreement": "They agree on its sign, and span 23 kJ/mol, or 12% of ωB97M-V's.", "the_same_in_plane_waves": {"rev-vdW-DF2": 183.2, "r²SCAN+rVV10": 198.4, "optB88-vdW": 179.6, "RPBE": 175.7}, "PBE0-D3(BJ)_entropy_at_298_K_and_1_bar_J_per_mol_K": 126}, "saddle": "In 48 tries the learned potential found no saddle that joins these, which doesn't show that there is none. It has no rate."}], "these_channels_together": {"conditions": "10 Pa of the vapour in 100 Pa of N2. In ωB97M-V at 300 °C the fastest is CH2CHCHCCCH2 → CH2CHCCCCH2 + H, which has only a ceiling. It's for single molecules, with no oligomer counted.", "fastest_of_them_at_300_°C": "the same in every method", "log10_of_the_ceiling_on_the_forward_rate_per_s": {"100 °C": {"ωB97M-V": -34.4, "PBE0-D3(BJ)": -32.2, "r²SCAN-D4": -30.9, "ωB97M(2)": -34.7, "CCSD(T)": -34.3}, "200 °C": {"ωB97M-V": -23.4, "PBE0-D3(BJ)": -21.7, "r²SCAN-D4": -20.7, "ωB97M(2)": -23.8, "CCSD(T)": -23.9}, "300 °C": {"ωB97M-V": -16.2, "PBE0-D3(BJ)": -14.9, "r²SCAN-D4": -14.1, "ωB97M(2)": -16.6, "CCSD(T)": -16.8}, "400 °C": {"ωB97M-V": -11.2, "PBE0-D3(BJ)": -10.1, "r²SCAN-D4": -9.4, "ωB97M(2)": -11.5, "CCSD(T)": -11.7}}, "spread_across_methods_in_powers_of_ten": {"100 °C": 3.8, "200 °C": 3.1, "300 °C": 2.7, "400 °C": 2.3}, "°C_at_which_the_ceiling_on_the_forward_rate_reaches_0.01_per_s": {"ωB97M-V": 710, "PBE0-D3(BJ)": 675, "r²SCAN-D4": 650, "ωB97M(2)": 720, "CCSD(T)": 725}, "°C_at_which_CH2CHCHCCCH2 → CH2CHCCCCH2 + H_alone_would_split_1%_of_10_Pa_of_its_reactant_at_equilibrium": {"ωB97M-V": "over 800", "PBE0-D3(BJ)": "over 800", "r²SCAN-D4": "over 800", "ωB97M(2)": "over 800", "CCSD(T)": "over 800"}}, "species": [{"species": "CH2CHCHCCCH2", "spin_in_ωB97M-V": "singlet", "in_PBE0-D3(BJ)": {"bond_lengths_Å": {"C–H": [1.08, 1.09], "C–C": [1.26, 1.31, 1.32, 1.33, 1.44]}, "dipole_moment_D": 0.26, "highest_filled_level_eV": -6.46, "orbital_gap_eV": 4.47, "zero_point_energy_kJ_per_mol": 248.1, "entropy_at_298_K_J_per_mol_K": 329, "atoms_Å": "C 0.000 0.000 0.000; H 1.047 0.005 0.282; H -0.418 0.917 -0.400; C -0.736 -1.078 0.139; C -1.445 -2.112 0.272; C -2.187 -3.196 0.411; H -3.233 -3.155 0.115; C -1.699 -4.450 0.936; H -0.655 -4.480 1.228; C -2.463 -5.536 1.070; H -2.065 -6.460 1.467; H -3.509 -5.527 0.784"}}, {"species": "CH2CHCCCCH2", "spin_in_ωB97M-V": "doublet", "in_PBE0-D3(BJ)": {"bond_lengths_Å": {"C–H": [1.08, 1.09], "C–C": [1.25, 1.3, 1.36, 1.38]}, "atoms_Å": "C 0.000 0.000 0.000; H -0.186 0.767 -0.748; H 0.822 0.174 0.689; C -0.729 -1.078 0.067; C -1.455 -2.152 0.133; C -2.156 -3.179 0.202; C -2.914 -4.329 0.259; H -2.558 -5.166 -0.336; C -4.046 -4.479 0.992; H -4.435 -3.671 1.598; H -4.586 -5.416 0.983"}}, {"species": "H", "spin_in_ωB97M-V": "doublet"}, {"species": "CH2CCHCCCH2", "spin_in_ωB97M-V": "doublet", "in_PBE0-D3(BJ)": {"bond_lengths_Å": {"C–H": [1.08, 1.09], "C–C": [1.23, 1.29, 1.32, 1.35, 1.39]}, "atoms_Å": "C 0.000 0.000 0.000; H 1.065 -0.174 0.082; H -0.337 0.994 -0.263; C -0.883 -0.994 0.218; C -1.697 -1.898 0.415; C -2.589 -2.942 0.645; H -2.176 -3.914 0.909; C -3.906 -2.831 0.563; C -5.195 -2.739 0.487; H -5.794 -2.466 1.351; H -5.720 -2.923 -0.446"}}, {"species": "CH2CHCCCCH", "spin_in_ωB97M-V": "singlet", "in_PBE0-D3(BJ)": {"bond_lengths_Å": {"C–H": [1.06, 1.08, 1.09], "C–C": [1.21, 1.33, 1.36, 1.41]}, "atoms_Å": "C 0.000 0.000 0.000; H -0.196 0.964 -0.403; C 0.222 -1.094 0.457; C 0.472 -2.326 0.973; C 0.695 -3.428 1.424; C 0.951 -4.696 1.987; H 0.934 -4.748 3.072; C 1.205 -5.794 1.274; H 1.394 -6.739 1.765; H 1.229 -5.771 0.192"}}, {"species": "H2", "spin_in_ωB97M-V": "singlet", "in_PBE0-D3(BJ)": {"bond_lengths_Å": {"H–H": [0.74]}, "atoms_Å": "H 0.000 0.000 0.000; H -0.017 0.678 -0.309"}}, {"species": "CH2CCCHCCH", "spin_in_ωB97M-V": "singlet", "in_PBE0-D3(BJ)": {"bond_lengths_Å": {"C–H": [1.06, 1.08, 1.09], "C–C": [1.2, 1.26, 1.31, 1.32, 1.41]}, "atoms_Å": "C 0.000 0.000 0.000; H 0.379 0.025 -0.993; C -0.428 -0.015 1.124; C -0.933 -0.079 2.441; H -1.145 -1.068 2.841; C -1.156 0.982 3.197; C -1.374 1.981 3.932; C -1.599 3.026 4.692; H -1.402 4.030 4.334; H -1.988 2.916 5.697"}}], "relaxed_again_in_plane_waves": {"method": "From the same search, relaxed in rev-vdW-DF2 with the spin held, and with vibrations by finite differences. Its entropy is harmonic, at 1 bar, with softer modes raised to 50 cm⁻¹.", "species": [{"species": "CH2CHCHCCCH2", "in_rev-vdW-DF2": {"spin": "singlet", "entropy_at_298_K_J_per_mol_K": 334, "wavenumbers_cm⁻¹_(imaginary_as_negative)": "103 106 246 285 373 456 502 534 672 818 850 857 893 983 992 995 1163 1254 1279 1386 1420 1591 1628 2122 3018 3037 3055 3066 3112 3146"}}]}, "notes_on_the_results": {"doubts": ["The total lacks CH2CHCHCCCH2 → CH2CCCHCCH + H2, which has no rate but may be faster."]}, "run_times": ["search over shapes, conformers and spins, with the learned potential OrbMol-v2, 6 runs (2 to 12 atoms): 13 to 62 s each on 4 vCPUs (AMD EPYC).", "rev-vdW-DF2 relaxations and vibrations in plane waves, in the DFT code (12 atoms): 678 s on 8 vCPUs (AMD EPYC).", "single points in four functionals in plane waves, in the DFT code, 8 runs (1 to 12 atoms): 44 to 269 s each on 8 vCPUs (AMD EPYC).", "PBE0-D3(BJ) relaxations and vibrations, in the DFT code, 7 runs (1 to 12 atoms): 3 to 101 s each on 4 vCPUs (AMD EPYC).", "single points in four functionals, with PBE0's charges and bond orders, in the DFT code, 8 runs (1 to 12 atoms): 4 to 85 s each on 4 vCPUs (AMD EPYC).", "survey of the ways to fall apart, with the learned potential OrbMol-v2 (12 atoms): 44 s on 4 vCPUs (AMD EPYC).", "CCSD(T) in a triple-zeta basis, and MP2 in a quadruple-zeta one, in the DFT code, 4 runs (11 to 12 atoms): 24 to 153 s each on 16 vCPUs (AMD EPYC).", "CCSD(T) in a triple-zeta basis, and MP2 in a quadruple-zeta one, in the DFT code, 2 runs (1 to 2 atoms): 2 to 3 s each on 4 vCPUs (AMD EPYC).", "search for a saddle point, with the learned potential OrbMol-v2, 3 runs (12 atoms): 117 to 251 s each on 4 vCPUs (AMD EPYC).", "CCSD(T) in a triple-zeta basis, and MP2 in a quadruple-zeta one, in the DFT code, 2 runs (10 atoms): 45 to 51 s each on 8 vCPUs (AMD EPYC).", "single points in four functionals in plane waves, in the DFT code, in which at least one calculation stopped for want of memory (10 atoms): 75 s on 8 vCPUs (AMD EPYC).", "single points in four functionals in plane waves, in the DFT code (10 atoms): 139 s on 16 vCPUs (AMD EPYC).", "PBE0-D3(BJ) saddle search and vibrations, in the DFT code (12 atoms): 155 s on 4 vCPUs (AMD EPYC)."]}